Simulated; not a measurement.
{"formula": "Yb2Ge2O7", "space_group": "Fd-3m", "property": "electric field gradients and quadrupole couplings", "method": {"name": "r²SCAN", "program": "dft", "known_error": "In our tests on 74 crystals, none a known magnet or with a U, 83 quadrupole couplings lay typically 10% from the measured ones, but small ones can be far off, and in four salts with nearly degenerate d orbitals Fe's Mössbauer splittings were mostly 1.6 to 3 times too large."}, "notes": ["The gradients are for atoms at rest. Vzz is the tensor's principal value of largest size. A coupling is the size of eQVzz/h, for the isotope's tabulated quadrupole moment Q (Stone, IAEA, INDC(NDS)-0833, 2021). A site's number counts its element's sites in the structure's order.", "Spin–orbit coupling is left out, which can move the gradients at and beside Yb. In our tests it moved some heavy elements' by next to nothing, and Bi's in Bi₂Se₃ by over half.", "The gradients are those of the magnetic state, whose order, uneven filling of the orbitals or slight distortion can give a site a gradient or an asymmetry that the structure's symmetry forbids. Where it makes a site's atoms differ, the largest is given. An NQR line leaves out the hyperfine field of that order, which would split it.", "The remaining notes are on the crystal's structure and ground state.", "r²SCAN binds trivalent Yb too weakly, by about 0.6 eV for each Yb atom beyond its usual error, and divalent YbCl₂ by 0.4, in our tests against measurement. It also puts Yb's filled 4f levels too high, which narrows the gap of a compound of divalent Yb or closes it.", "Beside the open 4f shell of trivalent Ce, Eu or Yb, the gap in r²SCAN usually opens at the 4f levels, and was 4 to 8 times too narrow in our tests on five oxides.", "With spin–orbit coupling a gap in r²SCAN is usually too narrow, so it needn't be nearer the real one than the gap without.", "r²SCAN can choose the wrong magnetic order, or give one to a crystal that really has none."], "caution": "Some of these results are doubtful; see the notes after them.", "structure": {"origin_choice": 2, "cell": {"a": 9.83}, "sites": [["Yb", "16c", 0, 0, 0], ["Ge", "16d", 0.5, 0.5, 0.5], ["O", "8a", 0.125, 0.125, 0.125], ["O", "48f", 0.4222, 0.125, 0.125]], "relaxed_in": "r²SCAN", "starting_structure": "a measured one from the Crystallography Open Database"}, "values": {"sites": {"Yb": {"Vzz_1e21_V_per_m2": null}, "Ge": {"Vzz_1e21_V_per_m2": 1.87, "asymmetry": 0.0, "isotope": "73Ge", "quadrupole_coupling_size_MHz": 8.87, "highest_NQR_line_MHz": 1.48}, "O1": {"Vzz_1e21_V_per_m2": 0.0}, "O2": {"Vzz_1e21_V_per_m2": -6.69, "asymmetry": 0.92, "Vzz_axis": "along ⟨110⟩", "isotope": "17O", "quadrupole_coupling_size_MHz": 4.14, "highest_NQR_line_MHz": 1.11}}}, "ground_state": {"method": "r²SCAN", "program": "dft", "energy_above_hull_meV_per_atom": 0, "magnetic_order": "ferromagnetic", "kind_of_order_is_decided_in_this_method": false}, "notes_on_the_results": {"notes": ["In 10²¹ V/m², Vzz comes out as −25.3 (asymmetry 0.00) at Yb. That isn't given as a value, since the f shell may be partly filled, and this calculation can't be relied on for which of its orbitals are filled.", "By Löwdin's projections, O2's p orbital along the axis of Vzz holds 1.79 electrons, and the two across it 1.62 each on average. These counts move charge from anions to cations, so they compare only between sites with like neighbours, and to about 0.03 electron. In our tests an imbalance of under 0.2 electron followed the gradient poorly.", "Where the asymmetry is near 1, Vzz's sign and axis say little.", "The remaining notes are on the crystal's structure and ground state.", "The magnetic order is undecided, since the lowest states are too close to rank with confidence.", "The gap depends on the order: in r²SCAN and on the same k-points, another state, with opposed spins and no net moment, has a gap that is 0.08 eV wider."]}, "run_times": {"this_property": ["r²SCAN single point with electric field gradients (22 atoms, 6×6×6 k-mesh, spin-polarised): 63 s on 4 vCPUs (AMD EPYC).", "r²SCAN single point (22 atoms, 6×6×6 k-mesh, spin-polarised): 89 s on 4 vCPUs (AMD EPYC).", "Together these used 10 vCPU-minutes."]}}